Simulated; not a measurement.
{"formula": "TiGe2", "space_group": "Fddd", "property": "Raman spectrum", "method": {"name": "harmonic modes at Γ, from force constants by perturbation theory in r²SCAN", "program": "The DFT code, with our own scripts for the modes and their symmetries", "known_error": "In our tests on 8 metals, half of 23 measured Raman lines were met within 2.1%, but three were 13 to 15% off."}, "notes": ["Only a few kinds of bond are examined in naming a mode's motion, so it may also stretch others.", "The lines' areas aren't calculated.", "The k-points can move a metal's low modes far: in our tests a denser mesh raised one by half in one metal, and made a large imaginary one real in another.", "The remaining notes are on the crystal's structure and ground state.", "A real form can lie above another if it is made at high pressure or temperature. DFT can also misrank two forms, as r²SCAN puts rutile above anatase, and hcp Co above bcc."], "caution": "Some of these results are doubtful; see the notes after them.", "structure": {"origin_choice": 2, "cell": {"a": 5.031, "b": 8.618, "c": 8.755}, "sites": [["Ti", "8a", 0.125, 0.125, 0.125], ["Ge", "16f", 0.125, 0.4572, 0.125]], "relaxed_in": "r²SCAN", "starting_structure": "a calculated one from the Materials Project"}, "values": {"lines_allowed_by_symmetry": 9, "strongest_line_cm-1": null, "strongest_line_percent_of_area": null, "strongest_line_efficiency_1e-9_per_cm_per_sr": null, "total_efficiency_1e-9_per_cm_per_sr": null, "lines": [{"frequency_cm-1": 133, "symmetry": "B2g", "kinetic_energy_and_motion": "Ge 90%"}, {"frequency_cm-1": 142, "symmetry": "Ag", "kinetic_energy_and_motion": "Ge 100%; stretches Ge–Ge"}, {"frequency_cm-1": 144, "symmetry": "B3g", "kinetic_energy_and_motion": "Ge 98%"}, {"frequency_cm-1": 146, "symmetry": "B1g", "kinetic_energy_and_motion": "Ge 73%, Ti 27%"}, {"frequency_cm-1": 181, "symmetry": "B3g", "kinetic_energy_and_motion": "Ge 71%, Ti 29%; stretches Ge–Ge"}, {"frequency_cm-1": 203, "symmetry": "B2g", "kinetic_energy_and_motion": "Ti 90%; stretches Ti–Ge"}, {"frequency_cm-1": 214, "symmetry": "B1g", "kinetic_energy_and_motion": "Ge 92%; stretches Ge–Ge"}, {"frequency_cm-1": 277, "symmetry": "B3g", "kinetic_energy_and_motion": "Ti 69%, Ge 31%; stretches Ti–Ge"}, {"frequency_cm-1": 311, "symmetry": "B1g", "kinetic_energy_and_motion": "Ti 65%, Ge 35%; stretches Ti–Ge"}], "optical_modes_by_where_symmetry_allows_them": {"Raman": "Ag + 3B1g + 2B2g + 3B3g", "infrared": "2B1u + B2u + 2B3u", "neither Raman nor infrared": "Au"}}, "ground_state": {"method": "r²SCAN", "program": "dft", "energy_above_hull_meV_per_atom": 48, "magnetic_order": "none"}, "notes_on_the_results": {"notes": ["In r²SCAN the crystal has no gap, so any laser would be in resonance.", "A separate calculation of its harmonic spectrum, by frozen waves, found no imaginary mode at its own wavevectors.", "The remaining notes are on the crystal's structure and ground state.", "Another structure of this formula, one built by analogy with a form of HfGe₂, in space group Cmcm, lies 10 meV per atom below the crystal."]}, "run_times": {"this_property": ["r²SCAN DFPT Γ-point phonons with their ground state (6 atoms, 10×10×10 k-mesh): 5.3 min on 16 vCPUs (AMD EPYC)."]}}